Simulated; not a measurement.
{"formula": "MgBe2S3", "space_group": "Cc", "property": "point defect", "of": {"defect": "Li on Be's site", "site": ["Be", "4a", 0.4956, 0.243, 0.9931]}, "method": {"name": "r²SCAN supercell at one k-point, searched from several starting structures in PBEsol, corrected for its size, and set against HSE06's band edges", "program": "VASP 6.6.1, with our DFT code for the band edges and the permittivity, and pydefect 0.10.1 for the correction", "known_error": "Twenty-four acceptors' levels were 0.26 eV from measured ones on average, and mostly too deep, and localised holes were up to 0.8 eV too deep; formation energies were 0.5 eV off for Schottky and Frenkel pairs, nearly all in halides, and a like calculation of neutral oxygen vacancies was 0.8 eV off."}, "notes": ["The remaining notes are on the crystal's structure and ground state.", "The gap in r²SCAN is typically 20 to 30% too narrow, by our tests."], "caution": "Some of these results are doubtful; see the notes after them.", "structure": {"cell": {"a": 6.264, "b": 10.977, "c": 6.203, "beta": 108.31}, "sites": [["Mg", "4a", 0, 0.0883, 0], ["Be", "4a", 0.0028, 0.4168, 0.994], ["Be", "4a", 0.4956, 0.243, 0.9931], ["S", "4a", 0.3538, 0.3978, 0.0944], ["S", "4a", 0.3583, 0.2302, 0.627], ["S", "4a", 0.4072, 0.0803, 0.1303]], "relaxed_in": "r²SCAN", "starting_structure": "a calculated one from the Alexandria database"}, "values": {"host_band_gap_eV": 4.12, "stable_charges": [0, -1], "further_charges_may_be_stable": true, "transition_levels": [{"charges": "0/-1", "above_valence_band_eV": 0.93, "below_conduction_band_eV": 3.19, "kind": "hole localised at the defect"}], "formation_energy_with_fermi_level_at_valence_band_top_eV": {"+1": 1.29, "0": 1.12, "-1": 2.04}, "formation_energy_with_fermi_level_in_mid_gap_eV": -0.01, "growth_for_these_energies": {"favours_the_defect": "most", "chemical_potentials_from_elements_at_0_K_eV": {"Li": -2.27, "Be": -2.44}, "in_equilibrium_with": ["the phases into which the crystal would decompose, in its place", "elemental S", "solid BeS from the Materials Project", "solid Li₂S from the Materials Project"]}, "unpaired_electrons": {"0": 1, "-1": 0}, "capture_of_a_carrier": {"charge_before": 0, "captures": "electron", "zero_phonon_line_eV": 3.19, "relaxation_energy_eV": 0.56, "mean_phonon_energy_meV": 48, "huang_rhys_factor": 11.5, "classical_barrier_to_nonradiative_capture_eV": 3.13, "emission_peak_if_radiative_eV": 2.63, "emission_width_at_300_K_eV": 0.45}}, "ground_state": {"method": "r²SCAN", "program": "our DFT code", "energy_above_hull_meV_per_atom": 66, "magnetic_order": "none"}, "notes_on_the_results": {"notes": ["Charges from +1 to −1 were calculated, in a supercell of 48 atoms whose images lie 9.5 Å apart. There, at one mean-value k-point, away from Γ, VASP relaxed ten defect structures with PBEsol, and then, with r²SCAN, the best at each charge that the defect held. A relaxation stops, often at its first step in the second functional, once it is predicted to gain under 4 meV more in the first or 8 meV in the second, and that gain is counted. One that runs out of steps may have up to 50 meV left. The size correction (after Kumagai and Oba) uses a static permittivity of 7.2 to 7.5 by axis. Of two sites it is on the one that is lowest at a charge of −1, by 0.19 eV in PBEsol. Its other charges were started only there, and on another site its levels may differ.", "Aligned by the mean electrostatic potential, HSE06's valence-band top lies 0.44 eV below r²SCAN's, and its conduction-band bottom 0.06 eV above r²SCAN's, whose gap is 3.61 eV with the supercell's settings. Unless it is said below, a deep level stays put while those edges move, so its depth changes by that edge's shift.", "At the level (0/−1) the hole is localised on a single S (one with 2 Be, 1 Li and 1 Mg neighbours). Its energy is taken from the orbital that it empties, in the distorted cell with that orbital filled, since r²SCAN would spread it out, and moves with the valence-band top from r²SCAN to HSE06. It isn't known whether the defect can turn positive, since no starting structure put a second hole into the first one's distortion.", "At a charge of −1, it has 4 S at 2.29 to 2.36 Å, where Be had 4 S at 2.10 to 2.18 Å. At a charge of 0 the defect has the localised hole. 54% of its orbital is on one S, with 14% on another S nearby. The first S's 2 bonds to Be, of 2.09 Å, lengthen by 0.07 Å, its bond to Li, of 2.36 Å, lengthens by 0.26 Å, and its bond to Mg, of 2.38 Å, lengthens by 0.06 Å. The S moves 0.20 Å relative to those neighbours.", "At a charge of +1 it or the atoms near it can rearrange, but the best such structure that was found misses being stable by 0.18 eV where it comes nearest: it has 4 S at 2.23 to 2.48 Å, where Be had 4 S at 2.10 to 2.18 Å, and lies 0.7 Å off the site, and one S atom has moved 0.9 Å off its site, and two S have formed a bond of 2.13 Å.", "These energies put the crystal 66 meV per atom above its competing phases of other formulas, so it is taken as level with them, which narrows the chemical potentials' range or fixes them.", "At a charge of 0 the defect can capture an electron from the conduction-band bottom, which frees 3.19 eV. The atoms then move, by 1.9 amu^½ Å in mass-weighted distance, and give 0.56 eV to phonons, so the emission peaks at 2.63 eV. Of that relaxation, 0.16 eV is the correction for the cell's size, mostly for the ions' polarisation beyond it. The motion and its forces are only those within the cell. By the forces that set off that motion, the phonons' mean energy is 48 meV, and so the Huang–Rhys factor is 12. That makes the band 0.39 eV wide at half its height in the cold, and 0.45 eV at 300 K. The two states' parabolas cross 3.1 eV up, which is the classical barrier to capture without light. Any error in HSE06's gap passes into these energies. Stiff modes rule the phonons' mean energy, so the Huang–Rhys factor is a lower bound. In our tests in GaN, this method's emission peaks were 0.15 to 0.9 eV too low.", "With the Fermi level less than 2.07 eV below the conduction-band bottom its energy is below zero, so it would form until it had pushed the Fermi level back. No growth is in equilibrium with so unstable a crystal. Its own atoms' chemical potentials are on average 0.07 eV higher than those that are used, and one element's may be many times that, which would shift the formation energies, but not the levels.", "Only the nearest neighbours are listed, so longer bonds may be left out. HSE06 often makes so wide a gap too narrow, by a few tenths of an eV or, in the widest, by over 2 eV, so levels may lie further from one edge or both than is given, and one just inside the true gap may be missed. The edges' error also passes into the formation energies of charged states, and of those with a shallow or localised carrier."]}, "run_times": {"this_property": ["Our DFT code, r²SCAN single point (12 atoms, 60 k-points): 6 s on 4 vCPUs (AMD EPYC).", "Our DFT code, HSE06 single point with band energies (12 atoms, 3×3×3 k-mesh, bands at 2 k-points): 29 s on 16 vCPUs (AMD EPYC).", "Our DFT code, r²SCAN single point with band energies (12 atoms, 108 k-points, bands at 4 k-points): 7 s on 16 vCPUs (Intel Xeon).", "Our DFT code, r²SCAN DFPT Γ-point phonons, permittivity and Born charges with their ground state (12 atoms, 60 k-points, further k-points of its own for the field's response): 31 s on 16 vCPUs (Intel Xeon).", "pydefect, finite-size charge corrections, 17 runs: 2 s each on 4 vCPUs (Intel Xeon), summing to 34 s.", "Its runs, timed or not, include those on the perfect crystal, and any on an element, but not those behind its hull of competing phases."]}}